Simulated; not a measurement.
{"fragment": "Ta", "formula": "Ta", "covered_by": "SiCl*, 4 in the cell, or 2.6 a nm²", "face": "TaSi₂(10-12)", "about": "Part of a network of reactions for the thermal atomic layer deposition of TaSi2 on itself. The slab was cut from the crystal at rev-vdW-DF2's lattice (a = 4.800, c = 6.586 Å), and is 7.6 Å thick, with its lowest 52% of atoms held and Si outermost. In rev-vdW-DF2 it had the lowest surface energy of 24 endings of 6 low-index faces that aren't polar, each in its smallest cell, at chemical potentials midway between those of the film's equilibria with its two neighbouring solids. In rev-vdW-DF2's tests of this slab with Cl, CO and an adatom, a finer k-mesh than the energies' moved an energy of adsorption by up to 0.009 eV (0.6%), a wider cell (where the site was the same) by 0.01 eV (0.7%), and more held layers by 0.06 eV (3.8%), where the percentages are of those energies' mean size.", "method": "Plane-wave PAW DFT in our DFT code. rev-vdW-DF2 made the structures and vibrations, from starts that learned potentials proposed, and r²SCAN+rVV10, optB88-vdW and RPBE are single points on those structures. optB88-vdW is close kin to rev-vdW-DF2, so their agreement shows little. RPBE has no dispersion, so it binds large fragments too weakly, to the slab and to each other. A star marks what is adsorbed. Energies are electronic, with no zero-point energy unless they say so. PET-MAD ran with D3 dispersion. The slab is Ta27Si60, with its lowest 45 atoms held, in a cell of 1.53 nm² by 25 Å, with a dipole correction. Its k-mesh is 2×2 shifted for structures and 3×3 shifted for energies, which are extrapolated from a Gaussian smearing of 0.2 eV. Each energy had a search for lower electronic states. rev-vdW-DF2's also tested for a magnet, and the other methods have spin only where it found one. In a bond or a structure the slab's atoms are marked (s) and the layer's (l), and z is from the slab's highest atom under the layer alone. Atoms count as bonded within 1.22 times the sum of their covalent radii plus 0.1 Å, and hollows of different stacking aren't told apart. Wavenumbers are with the slab held still, so by the reduced mass the stretch of a bond to one of its atoms is too low, by up to about half where that atom is much the lighter. The layer is held still too, so the stretch of a heavy atom's bond to one of its light atoms can be several times too low. The layer's copies are spectators, and whatever the equation names is added to them. Every structure has that same count, which stay whole on the slab but are arranged anew, and its energy is taken against the layer alone, as its own search arranged it, which needn't be the lowest way. What is added can squeeze the spectators into the rest of a small cell, which can cost more than on a wide face at this coverage. Only a metal atom that is added, bare or in a complex, may bond to spectators, and not if one of its ligands is their like. Any other bond to one counts as another species, and so as another step. Whether such a layer would form, or last at a process's temperature, isn't tested here.", "the_layer_alone_in_rev-vdW-DF2": {"copies_by_their_bonds": {"Si to 2 Si and 2 Ta": 4}}, "known_errors": ["Against 9 binding energies of H, O and small molecules on Ru, Rh and Ir, derived from measurements, the mean absolute error was 0.33 eV (29% of the mean size) in rev-vdW-DF2, 0.49 (43%) in r²SCAN+rVV10, 0.33 (29%) in optB88-vdW and 0.29 (25%) in RPBE. In rev-vdW-DF2, all of them were too strong. RPBE's error is mostly that of NH₃ and two alkanes, which it binds too weakly or not at all. In rev-vdW-DF2, 7 differences between them of over 0.2 eV (0.61 on average) were 25% off, and 100% had the right sign. So rev-vdW-DF2 missed our pass mark (0.2 eV and 25%, with differences under 50% off and 85% right in sign). Trends between faces are barely tested. No measured case had a halogen, a precursor or a large ligand, or was on Mo or a compound.", "That check is of clean faces. Among spectators only two values were checked, water's binding among O on Ru and CO's barrier to burning among O on Rh (with 0.44 of a layer, against the measured 0.5), and the mean absolute error was 0.18 eV (20% of the mean size) in rev-vdW-DF2, 0.33 (37%) in r²SCAN+rVV10, 0.18 (21%) in optB88-vdW and 0.27 (30%) in RPBE. These are too few for a pass.", "A lower arrangement may exist. A fragment that is no step's reactant has seldom had such a start.", "Of 161 random states and tops on covered faces, a search twice as long from another seed found one lower by over 0.1 eV for 29 (18%), by 1.12 eV at most, and only a higher one for 25. It found one for 1 of the 2 that had none.", "In 14 random cases with no spin in the narrower cells, VASP's r²SCAN+rVV10 gave the saddles' heights over their two ends within 0.008 eV of this program's on average (1.0% of their mean size), and 0.04 eV at worst."], "search": "The learned potential PET-MAD relaxed 62 starts, and then 32 changes to the lowest. Some were set aside, as a spectator broke up (14 starts). Another learned potential relaxed the lowest again. DFT relaxed 5 of the proposed structures.", "reaction": "Ta(solid) → Ta*", "its_energy_eV": {"covered": {"rev-vdW-DF2": 0.57, "r²SCAN+rVV10": 0.51, "optB88-vdW": 0.58, "RPBE": 0.44, "range": "0.14 eV, 27% of their mean size (0.07 eV without RPBE)", "signs": "agree"}, "clean": {"rev-vdW-DF2": 0.92, "r²SCAN+rVV10": 0.87, "optB88-vdW": 0.95, "RPBE": 0.74}}, "rise_from_the_clean_face_eV": {"rev-vdW-DF2": -0.35, "r²SCAN+rVV10": -0.36, "optB88-vdW": -0.38, "RPBE": -0.3, "range": "0.08 eV, 23% of their mean size (0.03 eV without RPBE)", "signs": "agree"}, "in_rev-vdW-DF2": {"bonded": "Ta to 5 Si and 2 Ta", "bonded_on_the_clean_face": "Ta to 5 Si and 2 Ta", "bonds_to_the_slab_Å": {"Ta1–Si(s)": [2.46, 2.52, 2.58, 2.66, 2.69], "Ta1–Ta(s)": [2.99, 3.18]}, "bader_charge_e": 0.65, "work_function_eV": {"the_layer_alone": 5.17, "with_it": 4.97}, "wavenumbers_cm-1": "89 140 161", "to_the_nearest_spectators_Å": ["Ta1–Si(l) 4.29", "Ta1–Cl(l) 5.55", "Ta1–Si(l) 6.54"], "structure_Å": "Ta1 0.00 0.00 0.72; Si(s) -0.26 0.04 -1.72; Ta(s) 0.53 2.53 -0.78; Ta(s) -2.64 -0.89 -0.80; Si(s) 1.64 -1.46 -0.65; Si(s) 2.41 0.89 0.02; Si(s) -0.75 -2.48 0.02; Si(s) -1.89 1.53 0.09; Si(l) 2.46 -3.49 0.39; Cl(l) 5.29 0.04 2.40; Si(l) -5.32 3.78 0.38"}, "run_times": ["a search for a fragment's layers with the learned potential PET-MAD (129 atoms): 4,605 s on 16 vCPUs (AMD EPYC).", "anneals by molecular dynamics, and relaxations with a learned potential, and not DFT (95 atoms): 38 s on one shared H100.", "relaxations with a learned potential, and not DFT, 2 runs (95 to 96 atoms): 1 to 2 s each on one shared H100.", "rev-vdW-DF2 relaxation of a slab in our DFT code, 10 runs (95 to 96 atoms): 59 to 620 s each on 16 vCPUs (AMD EPYC, Intel Xeon).", "rev-vdW-DF2 single point on a slab in our DFT code, with a search for lower electronic states, 3 runs (95 to 96 atoms): 28 to 642 s each on 16 vCPUs (AMD EPYC, Intel Xeon).", "a search for a fragment's poses with the learned potential PET-MAD (88 atoms): 89 s on 16 vCPUs (AMD EPYC).", "a search for a fragment's poses among spectators with the learned potential PET-MAD (96 atoms): 455 s on 16 vCPUs (Intel Xeon).", "r²SCAN+rVV10 single point on a slab in our DFT code, with a search for lower electronic states, 2 runs (95 to 96 atoms): 206 to 244 s each on 16 vCPUs (AMD EPYC).", "optB88-vdW single point on a slab in our DFT code, with a search for lower electronic states, 2 runs (95 to 96 atoms): 109 to 115 s each on 16 vCPUs (AMD EPYC).", "RPBE single point on a slab in our DFT code, with a search for lower electronic states, 2 runs (95 to 96 atoms): 54 to 60 s each on 16 vCPUs (AMD EPYC).", "rev-vdW-DF2 force constants of an adsorbate by finite differences in our DFT code (96 atoms): 258 s on 16 vCPUs (Intel Xeon)."]}